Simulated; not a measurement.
{"material": "amorphous SiO₂/largely crystalline HfO₂ with an oxide layer of 75% Sr and 25% Sn", "family": "dipole layers between amorphous silica and largely crystalline hafnia", "design": {"dopant": "Sr", "codopant": "Sn", "share": 25}, "added_cations_1e14_per_cm2": {"Sn": 1.81, "Sr": 5.44}, "method": "Learned potentials made this structure. NEP89 quenched the two films, and PET-MAD relaxed them, and then, with every mass set to 25 u, melted the middle of the stack at 5000 K, held it at 3200 K for 4.5 ps, cooled it to 1400 K in 9 ps and then to 100 K, and relaxed it. r²SCAN at 500 eV (PAW, Γ point, dipole correction) then relaxed it for up to 12 steps, towards 0.12 eV/Å. Atoms tagged 0 stayed where the potentials put them, and those tagged 2 moved as one body. The undoped stacks' and crystalline oxides' values were calculated beforehand in the DFT code, with the same PAW files. A threshold shift is the vacuum step of a blank, which is the same stack with a layer of HfO₂, less this stack's.", "check_against_measurements": "This method missed its check: for six elements, differences between mean shifts were 0.32 V off, where 0.25 was allowed and predicting no change gives 0.44. That supports a large change's direction, and not its size. The other quantities are unchecked. No measured shift was compared for Sn. Measured with Sr alone, in other stacks: the most negative of five caps of unknown dose (Kirsch et al., Applied Physics Letters, 2008), whose shifts were 0.25 to 0.6 V in size (Sivasubramani et al., VLSI Symposium 2007).", "limits": "There is no silicon channel, gate metal or fixed charge, and the layer was put at the interface by hand. The potentials have no explicit long-range electrostatics. PET-MAD's energies favour large dipoles more than r²SCAN's do, so it probably exaggerates differences between layers. The slab's free faces can set its gap. The melt's height is fixed by an assumed volume for each oxide, which the added thickness mostly repeats.", "note": "This is one small glass. Its step scatters from glass to glass by 0.6 to 1.2 V, depending on the layer, so only the mean of many is a prediction. A state's shares are as the DFT code divides it among the atoms, and another division would give other shares.", "zero_of_the_shifts": "The blank only adds HfO₂ to HfO₂, which should shift nothing, yet its vacuum step lies 0.26 ± 0.05 V from that of the stack with no layer, for an unknown cause. So the zero of these shifts is unsure by about that much, and those from the blank were mostly more negative than the measured ones.", "threshold_shift_of_all_cells_V": {"mean": -0.89, "standard_error": 0.088, "cells": 121, "mean_from_the_stack_with_no_layer": -0.623}, "r2SCAN": {"vacuum_step_hafnia_less_silica_eV": -0.996, "slab_gap_eV": 3.754, "highest_filled_state_shares": {"Si": 0.0, "O": 0.94, "Hf": 0.04, "Sr": 0.02, "Sn": 0.0}, "lowest_empty_state_shares": {"Si": 0.01, "O": 0.55, "Hf": 0.13, "Sr": 0.02, "Sn": 0.28}, "threshold_shift_V": -0.252, "largest_force_left_eV_per_angstrom": 0.105, "dopants": {"Sn": {"effective_coordination_number": 5.03, "oxygen_bond_angstrom": 2.029, "share_of_its_oxygens_on_Si": 0.3, "share_of_its_oxygens_on_Hf": 0.7}, "Sr": {"effective_coordination_number": 5.09, "oxygen_bond_angstrom": 2.502, "share_of_its_oxygens_on_Si": 0.57, "share_of_its_oxygens_on_Hf": 0.48}}, "Si_O_Si_bridges": 43, "oxygens_on_one_Si": 10, "O_O_bonds": 0}, "structure_from_the_learned_potentials": {"cell_angstrom": [10.5, 10.5, 29.0], "elements": "Si O O O O O O Si O Si O O Si O Si Si O O O O O O O Si O Si Si Si O Si O O Si O Si O O O Si Si O O O O O O Si Si O O O O O O Si Si O O O O O Si Si O O O O Si O Si O Si Hf O O Hf O O Hf Hf Hf O O Hf O O Hf O O O O O O Hf Hf O O Hf O O O O O O O O Hf O O Hf O O Hf Hf O O Hf O O O O O O Hf O Hf O O O Hf O O O Hf Hf Hf Hf O O O O O Hf Hf Sr Sn O Sr Sr O O O Sn Sr O O O O O Sr Sr O", "tags": "111010101010111010011001010101100011111010010110000111001101001101000001211112221112221121212212111211121112221221221211222121111212212121212222111111111111111111", "positions_angstrom": [[7.643, 4.264, 11.945], [8.203, 10.102, 10.848], [2.532, 6.796, 14.125], [4.388, 4.452, 6.053], [3.412, 9.4, 13.893], [7.135, 4.186, 5.986], [3.032, 4.202, 14.75], [8.097, 5.47, 6.361], [10.269, 2.661, 13.854], [2.338, 1.19, 5.797], [6.332, 1.084, 9.827], [5.652, 2.505, 7.43], [5.787, 7.512, 9.576], [7.229, 6.772, 9.671], [10.308, 4.233, 13.725], [0.326, 8.301, 8.422], [9.434, 10.342, 14.109], [5.387, 7.601, 8.031], [7.51, 8.94, 6.964], [6.042, 0.005, 12.368], [3.773, 5.208, 12.431], [2.685, 3.723, 7.765], [7.8, 0.941, 7.554], [2.604, 5.217, 13.619], [9.202, 10.196, 5.409], [6.598, 10.304, 10.825], [0.176, 9.542, 5.74], [2.36, 8.259, 13.423], [9.549, 5.746, 5.66], [2.535, 1.551, 10.735], [9.226, 7.735, 14.924], [5.148, 8.707, 5.769], [6.307, 1.23, 8.202], [0.181, 9.492, 7.354], [9.462, 9.112, 10.948], [6.386, 5.343, 12.329], [9.634, 8.282, 9.543], [4.802, 6.457, 10.338], [7.363, 5.267, 9.08], [5.132, 10.328, 6.025], [8.94, 4.785, 12.871], [1.743, 5.409, 5.825], [5.978, 4.854, 8.267], [2.222, 8.123, 11.819], [0.517, 6.892, 7.632], [3.566, 2.123, 9.56], [4.996, 6.172, 11.921], [0.481, 6.482, 6.058], [0.49, 7.967, 5.272], [2.345, 2.781, 5.34], [3.814, 0.568, 5.48], [1.702, 8.505, 9.267], [0.381, 9.906, 11.108], [7.184, 2.848, 12.446], [2.765, 4.144, 6.195], [6.256, 7.944, 6.7], [7.825, 4.345, 10.33], [2.845, 10.438, 10.678], [8.501, 5.274, 7.937], [2.626, 1.976, 12.256], [6.557, 0.323, 5.362], [7.849, 10.387, 6.293], [1.816, 9.226, 10.698], [9.336, 8.26, 12.336], [1.267, 0.123, 5.168], [1.236, 2.072, 9.773], [5.297, 0.058, 7.651], [2.272, 2.344, 8.51], [1.971, 1.234, 7.381], [5.749, 4.013, 6.876], [7.004, 6.656, 6.081], [9.736, 8.814, 13.857], [9.927, 2.242, 23.397], [1.617, 5.883, 18.036], [6.691, 4.003, 19.986], [0.414, 5.608, 19.615], [1.744, 2.088, 18.154], [3.53, 3.99, 23.824], [2.087, 7.489, 22.302], [4.678, 5.738, 23.39], [5.23, 1.177, 16.455], [6.045, 7.623, 14.915], [4.732, 7.724, 19.728], [9.926, 5.741, 23.406], [5.927, 5.74, 21.805], [5.969, 0.488, 23.771], [0.604, 2.297, 19.707], [1.682, 4.036, 20.225], [8.778, 7.492, 23.832], [1.831, 0.449, 20.18], [8.781, 0.498, 23.832], [7.218, 9.229, 18.067], [8.779, 3.989, 23.827], [4.676, 9.236, 23.396], [0.576, 9.221, 19.668], [0.677, 9.234, 21.82], [10.241, 4.832, 15.288], [9.371, 3.891, 16.971], [4.778, 9.818, 17.866], [0.72, 3.992, 23.77], [7.231, 7.491, 20.162], [6.638, 6.678, 17.755], [9.447, 5.961, 17.773], [3.205, 9.238, 22.008], [7.707, 4.013, 16.207], [2.073, 9.152, 18.288], [3.129, 7.183, 18.625], [8.457, 2.242, 22.008], [0.721, 0.491, 23.77], [7.343, 7.491, 22.299], [9.468, 1.821, 16.926], [3.529, 7.489, 23.823], [9.928, 9.24, 23.407], [5.894, 5.872, 19.603], [8.456, 9.243, 22.021], [3.201, 5.739, 22.007], [5.64, 8.248, 16.746], [0.684, 2.24, 21.815], [6.883, 1.478, 17.846], [7.177, 0.492, 20.178], [0.675, 5.744, 21.818], [3.208, 2.238, 22.014], [5.97, 3.996, 23.771], [5.941, 2.103, 19.618], [3.53, 0.487, 23.827], [5.798, 9.457, 19.71], [9.904, 7.443, 19.912], [3.252, 0.923, 16.35], [3.847, 7.466, 16.796], [7.344, 0.492, 22.304], [1.845, 7.439, 20.213], [8.455, 5.742, 22.017], [5.969, 7.486, 23.766], [8.468, 7.561, 18.502], [7.34, 3.992, 22.298], [3.075, 0.532, 18.432], [4.676, 2.239, 23.403], [9.747, 9.123, 17.95], [5.93, 2.246, 21.82], [4.558, 0.53, 20.015], [0.72, 7.491, 23.78], [5.93, 9.235, 21.813], [2.092, 3.989, 22.298], [2.093, 0.488, 22.299], [7.656, 5.925, 14.784], [5.402, 9.129, 13.717], [9.875, 3.81, 19.08], [4.782, 2.848, 12.936], [1.428, 0.987, 14.312], [1.113, 4.916, 13.019], [5.96, 10.046, 15.445], [9.881, 0.582, 19.602], [8.589, 0.406, 18.083], [8.032, 1.717, 14.411], [4.525, 2.28, 18.202], [0.942, 8.798, 14.048], [4.187, 5.395, 18.828], [5.887, 8.98, 10.221], [4.994, 7.624, 12.532], [0.705, 7.121, 16.1], [3.087, 3.936, 17.177], [5.627, 2.316, 15.015]]}, "structure_after_r2SCAN": {"cell_angstrom": [10.5, 10.5, 29.0], "elements": "Si O O O O O O Si O Si O O Si O Si Si O O O O O O O Si O Si Si Si O Si O O Si O Si O O O Si Si O O O O O O Si Si O O O O O O Si Si O O O O O Si Si O O O O Si O Si O Si Hf O O Hf O O Hf Hf Hf O O Hf O O Hf O O O O O O Hf Hf O O Hf O O O O O O O O Hf O O Hf O O Hf Hf O O Hf O O O O O O Hf O Hf O O O Hf O O O Hf Hf Hf Hf O O O O O Hf Hf Sr Sn O Sr Sr O O O Sn Sr O O O O O Sr Sr O", "tags": "111010101010111010011001010101100011111010010110000111001101001101000001211112221112221121212212111211121112221221221211222121111212212121212222111111111111111111", "positions_angstrom": [[7.433, 4.345, 11.928], [8.15, 10.155, 10.75], [2.305, 6.905, 14.122], [4.388, 4.452, 6.053], [3.211, 9.511, 13.835], [7.135, 4.186, 5.986], [2.786, 4.302, 14.624], [8.097, 5.47, 6.361], [10.042, 2.84, 13.86], [2.338, 1.19, 5.797], [6.286, 1.133, 9.817], [5.652, 2.505, 7.43], [5.753, 7.547, 9.573], [7.187, 6.792, 9.681], [10.066, 4.407, 13.689], [0.326, 8.301, 8.422], [9.248, 10.505, 13.952], [5.387, 7.601, 8.031], [7.51, 8.94, 6.964], [5.99, 0.053, 12.328], [3.51, 5.371, 12.34], [2.685, 3.723, 7.765], [7.8, 0.941, 7.554], [2.35, 5.356, 13.534], [9.202, 10.196, 5.409], [6.549, 10.35, 10.797], [0.176, 9.542, 5.74], [2.151, 8.366, 13.413], [9.549, 5.746, 5.66], [2.431, 1.577, 10.737], [8.96, 7.951, 14.876], [5.148, 8.707, 5.769], [6.307, 1.23, 8.202], [0.181, 9.492, 7.354], [9.395, 9.157, 10.881], [6.145, 5.404, 12.28], [9.613, 8.279, 9.515], [4.692, 6.539, 10.281], [7.346, 5.294, 9.071], [5.132, 10.328, 6.025], [8.69, 4.922, 12.854], [1.743, 5.409, 5.825], [5.978, 4.854, 8.267], [2.045, 8.152, 11.817], [0.517, 6.892, 7.632], [3.521, 2.138, 9.605], [4.785, 6.282, 11.868], [0.481, 6.482, 6.058], [0.49, 7.967, 5.272], [2.345, 2.781, 5.34], [3.814, 0.568, 5.48], [1.696, 8.545, 9.256], [0.301, 9.97, 11.037], [6.957, 2.934, 12.416], [2.765, 4.144, 6.195], [6.256, 7.944, 6.7], [7.735, 4.378, 10.336], [2.78, 10.472, 10.732], [8.501, 5.274, 7.937], [2.446, 2.058, 12.24], [6.557, 0.323, 5.362], [7.849, 10.387, 6.293], [1.739, 9.27, 10.687], [9.218, 8.332, 12.275], [1.267, 0.123, 5.168], [1.182, 2.076, 9.722], [5.297, 0.058, 7.651], [2.272, 2.344, 8.51], [1.971, 1.234, 7.381], [5.749, 4.013, 6.876], [7.004, 6.656, 6.081], [9.534, 8.964, 13.779], [9.569, 2.504, 23.283], [1.309, 6.101, 17.952], [6.374, 4.257, 19.884], [0.071, 5.838, 19.501], [1.424, 2.337, 18.031], [3.171, 4.253, 23.71], [1.729, 7.752, 22.188], [4.32, 6.002, 23.276], [4.932, 1.394, 16.348], [5.799, 7.811, 14.877], [4.42, 7.974, 19.617], [9.567, 6.004, 23.292], [5.569, 6.002, 21.691], [5.611, 0.751, 23.657], [0.29, 2.532, 19.598], [1.338, 4.285, 20.109], [8.419, 7.755, 23.718], [1.498, 0.707, 20.059], [8.423, 0.76, 23.718], [6.899, 9.458, 17.959], [8.42, 4.252, 23.713], [4.318, 9.499, 23.282], [0.255, 9.466, 19.553], [0.319, 9.497, 21.706], [9.99, 5.053, 15.227], [9.081, 4.092, 16.878], [4.462, 10.067, 17.76], [0.362, 4.255, 23.656], [6.914, 7.74, 20.05], [6.335, 6.906, 17.654], [9.141, 6.174, 17.684], [2.847, 9.5, 21.894], [7.416, 4.24, 16.146], [1.749, 9.4, 18.178], [2.814, 7.408, 18.546], [8.098, 2.505, 21.894], [0.363, 0.754, 23.656], [6.984, 7.754, 22.184], [9.124, 2.014, 16.814], [3.171, 7.752, 23.709], [9.57, 9.503, 23.293], [5.583, 6.121, 19.497], [8.097, 9.506, 21.907], [2.843, 6.002, 21.893], [5.313, 8.464, 16.673], [0.326, 2.503, 21.701], [6.562, 1.709, 17.75], [6.845, 0.749, 20.063], [0.317, 6.007, 21.704], [2.85, 2.501, 21.9], [5.612, 4.259, 23.656], [5.608, 2.364, 19.502], [3.172, 0.75, 23.712], [5.467, 9.717, 19.607], [9.576, 7.687, 19.798], [2.948, 1.157, 16.223], [3.513, 7.702, 16.71], [6.985, 0.755, 22.19], [1.51, 7.701, 20.097], [8.096, 6.005, 21.903], [5.611, 7.748, 23.652], [8.158, 7.791, 18.391], [6.982, 4.255, 22.184], [2.754, 0.774, 18.312], [4.318, 2.502, 23.289], [9.424, 9.366, 17.853], [5.572, 2.508, 21.706], [4.227, 0.787, 19.903], [0.361, 7.754, 23.666], [5.572, 9.498, 21.699], [1.733, 4.252, 22.184], [1.734, 0.751, 22.185], [7.402, 6.129, 14.719], [5.192, 9.268, 13.64], [9.542, 4.022, 18.97], [4.552, 3.047, 12.868], [1.205, 1.146, 14.254], [0.854, 5.081, 12.94], [5.664, 10.241, 15.361], [9.546, 0.831, 19.498], [8.253, 0.635, 17.998], [7.81, 1.832, 14.369], [4.212, 2.525, 18.074], [0.733, 8.924, 14.016], [3.882, 5.636, 18.726], [5.847, 9.017, 10.205], [4.814, 7.723, 12.495], [0.432, 7.333, 16.051], [2.781, 4.165, 17.059], [5.4, 2.506, 14.919]]}, "run_times": ["melt and quench of 2 cells with the learned potential PET-MAD, 64 runs (162 atoms): 2,131 to 4,715 s each on 4 vCPUs (AMD EPYC, Intel Xeon).", "r²SCAN relaxation, 127 runs (162 atoms): 116 to 2,075 s each on 16 vCPUs (AMD EPYC, Intel Xeon).", "HSE06 single point, 3 runs (162 atoms): 518 to 958 s each on 16 vCPUs (AMD EPYC)."]}